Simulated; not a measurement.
{"material": "amorphous Hf₀.₈Ga₀.₂O₁.₉ on 4H-SiC", "family": "amorphous insulators on GaN and silicon carbide", "design": {"channel": "4H-SiC", "host": "Hf", "guest": "Ga", "share": 0.2, "nitrogen": 0}, "what": "one periodic stack of amorphous Hf₀.₈Ga₀.₂O₁.₉ and 4H-SiC(0001), with two interfaces", "formula": "Ga6Hf24C120H24O69Si120", "method": "Quenched from the melt with the learned potential PET-MAD, and partly relaxed in r²SCAN with the channel's inner planes held. The barriers use this stack's line-up, HSE06 edges for the channel, and dielectric-dependent PBE0 edges for the vibrating glass. The channel is two mirrored halves, whose backs are capped with hydrogen and face each other across a gap.", "check_against_measurements": {"summary": "Barriers for holes were compared with 18 photoemission values from three groups, mostly of simple oxides on GaN. A change of insulator within one group's values was 0.63 eV off, against 1.03 eV for predicting no change, but among the metal oxides alone it was hardly better than predicting no change. Barriers for electrons failed the same check (1.6 eV off, no better than no change), and oxynitrides, the interface's own dipole and the other properties are unchecked.", "properties": {"barrier for holes": {"bar": "missed, with an error in a change of 0.63 eV, where 0.5 was allowed and predicting no change gives 1.03", "least_change_taken_as_resolved": "0.65 eV"}}, "failed": {"barrier for electrons": "an error in a change of 1.63 eV, against a bar of 0.50 and 1.60 for predicting no change"}}, "known_limit": "Against 12 measured cases on GaN and SiC, ten of this method's conduction edges were within about 0.8 eV, as often high as low. MgO's was about 3 eV too low, and that of an oxide of Al and Ti 1.5 eV too high. So a change in the barrier for electrons between insulators was no better than predicting none.", "caveats": ["By our own rule, a cell is partly crystallised if its cations' strongest Bragg peak is over half a perfect crystal's. Glassy ones have 0.15 to 0.4 of it, and some lie between.", "The hybrid's gaps of these glasses can miss those of real films by about 2 eV either way. Silica's is 9.9 eV against a measured 8.9 (Afanas'ev and Stesmans, 2000), and MgO's barriers on GaN are 2.3 eV for holes and 0.1 for electrons, against a measured 1.2 and 2.8 (Supardan and colleagues, 2019)."], "against_photoemission": "This very pair wasn't compared. In the check's HfO₂ on 4H-SiC, the insulator's conduction edge over the channel's valence edge is 0.23 eV above one group's measured value, and the barrier for holes is 0.57 eV above one group's measured value. This design may miss by another amount.", "quench_ps": 13.8, "partly_crystallised": false, "strongest_bragg_peak_of_the_cations": 0.329, "barriers_ev": {"electrons": 0.686, "holes": 1.894}, "r2scan_gap_at_one_k_point_ev": 3.044, "largest_force_left_ev_angstrom": 0.108, "structure_from_learned_potential": {"lattice_angstrom": [[9.228, 5.328, 0.0], [-9.228, 5.328, 0.0], [0.0, 0.0, 43.344]], "sites_fractional": [["Si", 0.9987, 0.4992, 0.6321], ["Si", 0.1679, 0.8333, 0.6314], ["Si", 0.9995, 0.9991, 0.6324], ["Si", 0.1641, 0.3305, 0.6312], ["Si", 0.3295, 0.6628, 0.6341], ["Si", 0.3369, 0.1672, 0.6328], ["Si", 0.5027, 0.5043, 0.6316], ["Si", 0.6661, 0.8345, 0.6322], ["Si", 0.5018, 0.001, 0.632], ["Si", 0.6679, 0.3383, 0.6324], ["Si", 0.8322, 0.668, 0.6324], ["Si", 0.8348, 0.1673, 0.6328], ["C", 0.1665, 0.6662, 0.6181], ["C", 0.334, 0.0009, 0.6176], ["C", 0.1683, 0.1649, 0.6184], ["C", 0.3333, 0.4996, 0.6181], ["C", 0.4973, 0.831, 0.6186], ["C", 0.4997, 0.3348, 0.618], ["C", 0.6678, 0.6689, 0.6172], ["C", 0.8335, 0.0002, 0.6177], ["C", 0.6684, 0.1698, 0.6185], ["C", 0.8342, 0.5026, 0.6177], ["C", 0.0003, 0.833, 0.618], ["C", 0.9993, 0.3336, 0.6171], ["Si", 0.1668, 0.6665, 0.5744], ["Si", 0.3333, 0.0004, 0.5741], ["Si", 0.1671, 0.1661, 0.5744], ["Si", 0.3334, 0.5003, 0.5744], ["Si", 0.4991, 0.8324, 0.5747], ["Si", 0.4997, 0.3334, 0.5742], ["Si", 0.667, 0.6671, 0.574], ["Si", 0.8333, 0.0, 0.5743], ["Si", 0.6672, 0.1674, 0.5746], ["Si", 0.8335, 0.5004, 0.5742], ["Si", 0.9998, 0.8331, 0.5743], ["Si", 0.9995, 0.3333, 0.574], ["C", 0.1667, 0.5, 0.5598], ["C", 0.3333, 0.8333, 0.5598], ["C", 0.1667, 1.0, 0.5598], ["C", 0.3333, 0.3333, 0.5598], ["C", 0.5, 0.6667, 0.5598], ["C", 0.5, 0.1667, 0.5598], ["C", 0.6667, 0.5, 0.5598], ["C", 0.8333, 0.8333, 0.5598], ["C", 0.6667, 1.0, 0.5598], ["C", 0.8333, 0.3333, 0.5598], ["C", 0.0, 0.6667, 0.5598], ["C", 0.0, 0.1667, 0.5598], ["Si", 0.1667, 0.5, 0.5161], ["Si", 0.3333, 0.8333, 0.5161], ["Si", 0.1667, 1.0, 0.5161], ["Si", 0.3333, 0.3333, 0.5161], ["Si", 0.5, 0.6667, 0.5161], ["Si", 0.5, 0.1667, 0.5161], ["Si", 0.6667, 0.5, 0.5161], ["Si", 0.8333, 0.8333, 0.5161], ["Si", 0.6667, 1.0, 0.5161], ["Si", 0.8333, 0.3333, 0.5161], ["Si", 0.0, 0.6667, 0.5161], ["Si", 0.0, 0.1667, 0.5161], ["C", 0.1667, 0.6667, 0.5015], ["C", 0.3333, 0.0, 0.5015], ["C", 0.1667, 0.1667, 0.5015], ["C", 0.3333, 0.5, 0.5015], ["C", 0.5, 0.8333, 0.5015], ["C", 0.5, 0.3333, 0.5015], ["C", 0.6667, 0.6667, 0.5015], ["C", 0.8333, 0.0, 0.5015], ["C", 0.6667, 0.1667, 0.5015], ["C", 0.8333, 0.5, 0.5015], ["C", 0.0, 0.8333, 0.5015], ["C", 0.0, 0.3333, 0.5015], ["Si", 0.1667, 0.6667, 0.458], ["Si", 0.3333, 0.0, 0.458], ["Si", 0.1667, 0.1667, 0.458], ["Si", 0.3333, 0.5, 0.458], ["Si", 0.5, 0.8333, 0.458], ["Si", 0.5, 0.3333, 0.458], ["Si", 0.6667, 0.6667, 0.458], ["Si", 0.8333, 0.0, 0.458], ["Si", 0.6667, 0.1667, 0.458], ["Si", 0.8333, 0.5, 0.458], ["Si", 0.0, 0.8333, 0.458], ["Si", 0.0, 0.3333, 0.458], ["C", 1.0, 0.5, 0.4436], ["C", 0.1667, 0.8333, 0.4436], ["C", 0.0, 0.0, 0.4436], ["C", 0.1667, 0.3333, 0.4436], ["C", 0.3333, 0.6667, 0.4436], ["C", 0.3333, 0.1667, 0.4436], ["C", 0.5, 0.5, 0.4436], ["C", 0.6667, 0.8333, 0.4436], ["C", 0.5, 1.0, 0.4436], ["C", 0.6667, 0.3333, 0.4436], ["C", 0.8333, 0.6667, 0.4436], ["C", 0.8333, 0.1667, 0.4436], ["Si", 1.0, 0.5, 0.3999], ["Si", 0.1667, 0.8333, 0.3999], ["Si", 0.0, 0.0, 0.3999], ["Si", 0.1667, 0.3333, 0.3999], ["Si", 0.3333, 0.6667, 0.3999], ["Si", 0.3333, 0.1667, 0.3999], ["Si", 0.5, 0.5, 0.3999], ["Si", 0.6667, 0.8333, 0.3999], ["Si", 0.5, 1.0, 0.3999], ["Si", 0.6667, 0.3333, 0.3999], ["Si", 0.8333, 0.6667, 0.3999], ["Si", 0.8333, 0.1667, 0.3999], ["C", 0.1667, 0.6667, 0.3853], ["C", 0.3333, 0.0, 0.3853], ["C", 0.1667, 0.1667, 0.3853], ["C", 0.3333, 0.5, 0.3853], ["C", 0.5, 0.8333, 0.3853], ["C", 0.5, 0.3333, 0.3853], ["C", 0.6667, 0.6667, 0.3853], ["C", 0.8333, 0.0, 0.3853], ["C", 0.6667, 0.1667, 0.3853], ["C", 0.8333, 0.5, 0.3853], ["C", 0.0, 0.8333, 0.3853], ["C", 0.0, 0.3333, 0.3853], ["H", 0.1667, 0.6667, 0.3606], ["H", 0.3333, 0.0, 0.3606], ["H", 0.1667, 0.1667, 0.3606], ["H", 0.3333, 0.5, 0.3606], ["H", 0.5, 0.8333, 0.3606], ["H", 0.5, 0.3333, 0.3606], ["H", 0.6667, 0.6667, 0.3606], ["H", 0.8333, 0.0, 0.3606], ["H", 0.6667, 0.1667, 0.3606], ["H", 0.8333, 0.5, 0.3606], ["H", 0.0, 0.8333, 0.3606], ["H", 0.0, 0.3333, 0.3606], ["Si", 0.9998, 0.5021, 0.0004], ["Si", 0.1674, 0.8418, 0.9994], ["Si", 0.0004, 0.0065, 0.0001], ["Si", 0.1698, 0.3407, 0.0008], ["Si", 0.334, 0.6745, 0.9992], ["Si", 0.3345, 0.1724, 0.0011], ["Si", 0.5064, 0.5049, 0.0006], ["Si", 0.6685, 0.8367, 0.9997], ["Si", 0.5023, 0.0056, 0.9977], ["Si", 0.667, 0.3352, 0.0005], ["Si", 0.837, 0.6711, 0.9997], ["Si", 0.8334, 0.1682, 0.0001], ["C", 0.1663, 0.6723, 0.0138], ["C", 0.3359, 0.0046, 0.0137], ["C", 0.1673, 0.1721, 0.0147], ["C", 0.3371, 0.5076, 0.0139], ["C", 0.5011, 0.8384, 0.0132], ["C", 0.5012, 0.3361, 0.0152], ["C", 0.6707, 0.6713, 0.0143], ["C", 0.8342, 0.0031, 0.0147], ["C", 0.6669, 0.1678, 0.0144], ["C", 0.8344, 0.503, 0.0145], ["C", 0.0018, 0.8397, 0.0141], ["C", 0.0012, 0.3362, 0.0142], ["Si", 0.1666, 0.6679, 0.0578], ["Si", 0.3342, 0.0007, 0.0578], ["Si", 0.1666, 0.1676, 0.0583], ["Si", 0.3341, 0.5017, 0.0579], ["Si", 0.5001, 0.8344, 0.0575], ["Si", 0.5002, 0.3336, 0.0584], ["Si", 0.6675, 0.6675, 0.0579], ["Si", 0.8334, 0.0004, 0.0581], ["Si", 0.6661, 0.1661, 0.0579], ["Si", 0.8335, 0.5005, 0.058], ["Si", 0.0003, 0.8344, 0.0579], ["Si", 0.0, 0.3336, 0.0581], ["C", 0.1667, 0.5, 0.0725], ["C", 0.3333, 0.8333, 0.0725], ["C", 0.1667, 1.0, 0.0725], ["C", 0.3333, 0.3333, 0.0725], ["C", 0.5, 0.6667, 0.0725], ["C", 0.5, 0.1667, 0.0725], ["C", 0.6667, 0.5, 0.0725], ["C", 0.8333, 0.8333, 0.0725], ["C", 0.6667, 1.0, 0.0725], ["C", 0.8333, 0.3333, 0.0725], ["C", 0.0, 0.6667, 0.0725], ["C", 0.0, 0.1667, 0.0725], ["Si", 0.1667, 0.5, 0.1162], ["Si", 0.3333, 0.8333, 0.1162], ["Si", 0.1667, 1.0, 0.1162], ["Si", 0.3333, 0.3333, 0.1162], ["Si", 0.5, 0.6667, 0.1162], ["Si", 0.5, 0.1667, 0.1162], ["Si", 0.6667, 0.5, 0.1162], ["Si", 0.8333, 0.8333, 0.1162], ["Si", 0.6667, 1.0, 0.1162], ["Si", 0.8333, 0.3333, 0.1162], ["Si", 0.0, 0.6667, 0.1162], ["Si", 0.0, 0.1667, 0.1162], ["C", 0.1667, 0.6667, 0.1307], ["C", 0.3333, 0.0, 0.1307], ["C", 0.1667, 0.1667, 0.1307], ["C", 0.3333, 0.5, 0.1307], ["C", 0.5, 0.8333, 0.1307], ["C", 0.5, 0.3333, 0.1307], ["C", 0.6667, 0.6667, 0.1307], ["C", 0.8333, 0.0, 0.1307], ["C", 0.6667, 0.1667, 0.1307], ["C", 0.8333, 0.5, 0.1307], ["C", 0.0, 0.8333, 0.1307], ["C", 0.0, 0.3333, 0.1307], ["Si", 0.1667, 0.6667, 0.1743], ["Si", 0.3333, 0.0, 0.1743], ["Si", 0.1667, 0.1667, 0.1743], ["Si", 0.3333, 0.5, 0.1743], ["Si", 0.5, 0.8333, 0.1743], ["Si", 0.5, 0.3333, 0.1743], ["Si", 0.6667, 0.6667, 0.1743], ["Si", 0.8333, 0.0, 0.1743], ["Si", 0.6667, 0.1667, 0.1743], ["Si", 0.8333, 0.5, 0.1743], ["Si", 0.0, 0.8333, 0.1743], ["Si", 0.0, 0.3333, 0.1743], ["C", 1.0, 0.5, 0.1887], ["C", 0.1667, 0.8333, 0.1887], ["C", 0.0, 0.0, 0.1887], ["C", 0.1667, 0.3333, 0.1887], ["C", 0.3333, 0.6667, 0.1887], ["C", 0.3333, 0.1667, 0.1887], ["C", 0.5, 0.5, 0.1887], ["C", 0.6667, 0.8333, 0.1887], ["C", 0.5, 1.0, 0.1887], ["C", 0.6667, 0.3333, 0.1887], ["C", 0.8333, 0.6667, 0.1887], ["C", 0.8333, 0.1667, 0.1887], ["Si", 1.0, 0.5, 0.2324], ["Si", 0.1667, 0.8333, 0.2324], ["Si", 0.0, 0.0, 0.2324], ["Si", 0.1667, 0.3333, 0.2324], ["Si", 0.3333, 0.6667, 0.2324], ["Si", 0.3333, 0.1667, 0.2324], ["Si", 0.5, 0.5, 0.2324], ["Si", 0.6667, 0.8333, 0.2324], ["Si", 0.5, 1.0, 0.2324], ["Si", 0.6667, 0.3333, 0.2324], ["Si", 0.8333, 0.6667, 0.2324], ["Si", 0.8333, 0.1667, 0.2324], ["C", 0.1667, 0.6667, 0.2469], ["C", 0.3333, 0.0, 0.2469], ["C", 0.1667, 0.1667, 0.2469], ["C", 0.3333, 0.5, 0.2469], ["C", 0.5, 0.8333, 0.2469], ["C", 0.5, 0.3333, 0.2469], ["C", 0.6667, 0.6667, 0.2469], ["C", 0.8333, 0.0, 0.2469], ["C", 0.6667, 0.1667, 0.2469], ["C", 0.8333, 0.5, 0.2469], ["C", 0.0, 0.8333, 0.2469], ["C", 0.0, 0.3333, 0.2469], ["H", 0.1667, 0.6667, 0.2716], ["H", 0.3333, 0.0, 0.2716], ["H", 0.1667, 0.1667, 0.2716], ["H", 0.3333, 0.5, 0.2716], ["H", 0.5, 0.8333, 0.2716], ["H", 0.5, 0.3333, 0.2716], ["H", 0.6667, 0.6667, 0.2716], ["H", 0.8333, 0.0, 0.2716], ["H", 0.6667, 0.1667, 0.2716], ["H", 0.8333, 0.5, 0.2716], ["H", 0.0, 0.8333, 0.2716], ["H", 0.0, 0.3333, 0.2716], ["O", 0.3774, 0.4846, 0.7854], ["O", 0.2692, 0.2389, 0.9103], ["Hf", 0.9805, 0.0773, 0.8024], ["O", 0.5146, 0.4979, 0.9632], ["Hf", 0.2747, 0.3833, 0.8775], ["O", 0.4877, 0.7893, 0.7912], ["O", 0.3199, 0.6834, 0.9609], ["O", 0.3681, 0.5314, 0.9154], ["O", 0.6654, 0.5128, 0.7213], ["O", 0.8322, 0.446, 0.7681], ["O", 0.9753, 0.7716, 0.8395], ["O", 0.9117, 0.872, 0.785], ["Hf", 0.3431, 0.985, 0.6987], ["O", 0.3579, 0.1712, 0.6721], ["O", 0.8525, 0.6725, 0.9623], ["Hf", 0.6178, 0.3619, 0.7674], ["O", 0.6399, 0.2699, 0.7231], ["Hf", 0.8593, 0.8287, 0.8644], ["O", 0.4149, 0.268, 0.7447], ["Ga", 0.4953, 0.706, 0.8908], ["O", 0.9686, 0.6505, 0.722], ["O", 0.676, 0.842, 0.9623], ["O", 0.3214, 0.1798, 0.963], ["O", 0.002, 0.0144, 0.9617], ["O", 0.7515, 0.0776, 0.9081], ["O", 0.0735, 0.6184, 0.7955], ["O", 0.1898, 0.1301, 0.7881], ["O", 0.5887, 0.9826, 0.8499], ["O", 0.2797, 0.2871, 0.8395], ["Ga", 0.6194, 0.0966, 0.7381], ["O", 0.8423, 0.1625, 0.6701], ["O", 0.5756, 0.7142, 0.7423], ["O", 0.436, 0.9484, 0.7329], ["O", 0.4989, 0.0079, 0.9587], ["O", 0.2897, 0.9706, 0.9076], ["Ga", 0.3558, 0.365, 0.9439], ["O", 0.9973, 0.9927, 0.6703], ["O", 0.4941, 0.0002, 0.669], ["O", 0.955, 0.0265, 0.8451], ["Hf", 0.1762, 0.4676, 0.6991], ["Hf", 0.2469, 0.3006, 0.7573], ["O", 0.1512, 0.3215, 0.6684], ["Hf", 0.4823, 0.3503, 0.701], ["Hf", 0.7022, 0.7879, 0.7836], ["O", 0.0034, 0.4973, 0.9621], ["Hf", 0.6596, 0.6933, 0.702], ["O", 0.052, 0.2904, 0.7859], ["O", 0.8321, 0.6329, 0.8921], ["O", 0.7955, 0.4693, 0.834], ["O", 0.6921, 0.7991, 0.8965], ["Hf", 0.4499, 0.011, 0.8747], ["O", 0.1366, 0.6693, 0.9164], ["Ga", 0.3979, 0.6442, 0.7625], ["O", 0.6675, 0.325, 0.9633], ["O", 0.6637, 0.8283, 0.6699], ["O", 0.2216, 0.5623, 0.7446], ["O", 0.5386, 0.4437, 0.8678], ["O", 0.0818, 0.2083, 0.7278], ["O", 0.6695, 0.3625, 0.6698], ["O", 0.172, 0.8398, 0.67], ["O", 0.1037, 0.3844, 0.8937], ["O", 0.6818, 0.726, 0.8306], ["Hf", 0.165, 0.505, 0.9311], ["O", 0.6032, 0.1578, 0.7792], ["O", 0.5809, 0.2066, 0.8918], ["Hf", 0.9313, 0.6064, 0.9289], ["O", 0.1842, 0.358, 0.9622], ["O", 0.9789, 0.9409, 0.9054], ["O", 0.5189, 0.5172, 0.6699], ["O", 0.1729, 0.8615, 0.9608], ["O", 0.8304, 0.674, 0.6707], ["Hf", 0.0249, 0.4514, 0.7684], ["O", 0.403, 0.5835, 0.8562], ["Hf", 0.6978, 0.2016, 0.9319], ["Hf", 0.168, 0.0339, 0.9299], ["O", 0.3048, 0.6366, 0.6718], ["O", 0.972, 0.3895, 0.7224], ["O", 0.7581, 0.0542, 0.7328], ["O", 0.4292, 0.8331, 0.9005], ["Hf", 0.904, 0.6367, 0.8053], ["O", 0.8278, 0.1598, 0.9623], ["O", 0.3443, 0.4296, 0.7166], ["O", 0.8466, 0.8592, 0.7186], ["O", 0.9946, 0.4935, 0.67], ["Hf", 0.9059, 0.0784, 0.7038], ["O", 0.3793, 0.0348, 0.8327], ["O", 0.8294, 0.4023, 0.9118], ["O", 0.1785, 0.9755, 0.7218], ["Ga", 0.3233, 0.842, 0.9358], ["Hf", 0.0076, 0.8285, 0.7014], ["Hf", 0.8126, 0.9597, 0.9299], ["O", 0.6818, 0.5765, 0.7864], ["Hf", 0.5096, 0.5096, 0.8252], ["O", 0.7587, 0.0007, 0.7961], ["Hf", 0.5665, 0.9898, 0.8064], ["Hf", 0.8375, 0.457, 0.7045], ["O", 0.5032, 0.3235, 0.8071], ["Hf", 0.7119, 0.4277, 0.8747], ["Ga", 0.3277, 0.1651, 0.8184]]}, "structure_after_r2scan": {"lattice_angstrom": [[9.228, 5.328, 0.0], [-9.228, 5.328, 0.0], [0.0, 0.0, 43.344]], "sites_fractional": [["Si", 0.9987, 0.4974, 0.6318], ["Si", 0.168, 0.8315, 0.6314], ["Si", 0.9997, 0.997, 0.6324], ["Si", 0.1645, 0.3292, 0.6311], ["Si", 0.3293, 0.6612, 0.6339], ["Si", 0.3365, 0.1653, 0.6326], ["Si", 0.5022, 0.5026, 0.6313], ["Si", 0.6663, 0.8331, 0.6324], ["Si", 0.5017, 0.9993, 0.6321], ["Si", 0.6672, 0.3359, 0.6322], ["Si", 0.8323, 0.6657, 0.6323], ["Si", 0.8349, 0.1654, 0.6328], ["C", 0.1664, 0.6648, 0.618], ["C", 0.3339, 0.9992, 0.6176], ["C", 0.1681, 0.1635, 0.6184], ["C", 0.3332, 0.4982, 0.618], ["C", 0.4978, 0.8297, 0.6187], ["C", 0.4994, 0.3334, 0.6179], ["C", 0.6679, 0.6676, 0.6174], ["C", 0.8337, 0.9986, 0.6179], ["C", 0.6683, 0.168, 0.6185], ["C", 0.8339, 0.5005, 0.6177], ["C", 0.0004, 0.8312, 0.618], ["C", 0.9995, 0.332, 0.6172], ["Si", 0.1668, 0.6663, 0.5743], ["Si", 0.3332, 1.0, 0.5742], ["Si", 0.167, 0.1658, 0.5744], ["Si", 0.3334, 0.5, 0.5743], ["Si", 0.4992, 0.8321, 0.5747], ["Si", 0.4995, 0.3331, 0.5742], ["Si", 0.667, 0.6669, 0.574], ["Si", 0.8333, 0.9997, 0.5744], ["Si", 0.6673, 0.1671, 0.5746], ["Si", 0.8335, 0.5001, 0.5742], ["Si", 0.9998, 0.8327, 0.5743], ["Si", 0.9995, 0.3329, 0.5741], ["C", 0.1667, 0.5, 0.5598], ["C", 0.3333, 0.8333, 0.5598], ["C", 0.1667, 1.0, 0.5598], ["C", 0.3333, 0.3333, 0.5598], ["C", 0.5, 0.6667, 0.5598], ["C", 0.5, 0.1667, 0.5598], ["C", 0.6667, 0.5, 0.5598], ["C", 0.8333, 0.8333, 0.5598], ["C", 0.6667, 1.0, 0.5598], ["C", 0.8333, 0.3333, 0.5598], ["C", 0.0, 0.6667, 0.5598], ["C", 0.0, 0.1667, 0.5598], ["Si", 0.1667, 0.5, 0.5161], ["Si", 0.3333, 0.8333, 0.5161], ["Si", 0.1667, 1.0, 0.5161], ["Si", 0.3333, 0.3333, 0.5161], ["Si", 0.5, 0.6667, 0.5161], ["Si", 0.5, 0.1667, 0.5161], ["Si", 0.6667, 0.5, 0.5161], ["Si", 0.8333, 0.8333, 0.5161], ["Si", 0.6667, 1.0, 0.5161], ["Si", 0.8333, 0.3333, 0.5161], ["Si", 0.0, 0.6667, 0.5161], ["Si", 0.0, 0.1667, 0.5161], ["C", 0.1667, 0.6667, 0.5015], ["C", 0.3333, 0.0, 0.5015], ["C", 0.1667, 0.1667, 0.5015], ["C", 0.3333, 0.5, 0.5015], ["C", 0.5, 0.8333, 0.5015], ["C", 0.5, 0.3333, 0.5015], ["C", 0.6667, 0.6667, 0.5015], ["C", 0.8333, 0.0, 0.5015], ["C", 0.6667, 0.1667, 0.5015], ["C", 0.8333, 0.5, 0.5015], ["C", 0.0, 0.8333, 0.5015], ["C", 0.0, 0.3333, 0.5015], ["Si", 0.1667, 0.6667, 0.458], ["Si", 0.3333, 0.0, 0.458], ["Si", 0.1667, 0.1667, 0.458], ["Si", 0.3333, 0.5, 0.458], ["Si", 0.5, 0.8333, 0.458], ["Si", 0.5, 0.3333, 0.458], ["Si", 0.6667, 0.6667, 0.458], ["Si", 0.8333, 0.0, 0.458], ["Si", 0.6667, 0.1667, 0.458], ["Si", 0.8333, 0.5, 0.458], ["Si", 0.0, 0.8333, 0.458], ["Si", 0.0, 0.3333, 0.458], ["C", 1.0, 0.5, 0.4436], ["C", 0.1667, 0.8333, 0.4436], ["C", 0.0, 0.0, 0.4436], ["C", 0.1667, 0.3333, 0.4436], ["C", 0.3333, 0.6667, 0.4436], ["C", 0.3333, 0.1667, 0.4436], ["C", 0.5, 0.5, 0.4436], ["C", 0.6667, 0.8333, 0.4436], ["C", 0.5, 1.0, 0.4436], ["C", 0.6667, 0.3333, 0.4436], ["C", 0.8333, 0.6667, 0.4436], ["C", 0.8333, 0.1667, 0.4436], ["Si", 1.0, 0.5, 0.3999], ["Si", 0.1667, 0.8333, 0.3999], ["Si", 0.0, 0.0, 0.3999], ["Si", 0.1667, 0.3333, 0.3999], ["Si", 0.3333, 0.6667, 0.3999], ["Si", 0.3333, 0.1667, 0.3999], ["Si", 0.5, 0.5, 0.3999], ["Si", 0.6667, 0.8333, 0.3999], ["Si", 0.5, 1.0, 0.3999], ["Si", 0.6667, 0.3333, 0.3999], ["Si", 0.8333, 0.6667, 0.3999], ["Si", 0.8333, 0.1667, 0.3999], ["C", 0.1667, 0.6667, 0.3853], ["C", 0.3333, 0.0, 0.3853], ["C", 0.1667, 0.1667, 0.3853], ["C", 0.3333, 0.5, 0.3853], ["C", 0.5, 0.8333, 0.3853], ["C", 0.5, 0.3333, 0.3853], ["C", 0.6667, 0.6667, 0.3853], ["C", 0.8333, 0.0, 0.3853], ["C", 0.6667, 0.1667, 0.3853], ["C", 0.8333, 0.5, 0.3853], ["C", 0.0, 0.8333, 0.3853], ["C", 0.0, 0.3333, 0.3853], ["H", 0.1667, 0.6667, 0.3606], ["H", 0.3333, 0.0, 0.3606], ["H", 0.1667, 0.1667, 0.3606], ["H", 0.3333, 0.5, 0.3606], ["H", 0.5, 0.8333, 0.3606], ["H", 0.5, 0.3333, 0.3606], ["H", 0.6667, 0.6667, 0.3606], ["H", 0.8333, 0.0, 0.3606], ["H", 0.6667, 0.1667, 0.3606], ["H", 0.8333, 0.5, 0.3606], ["H", 0.0, 0.8333, 0.3606], ["H", 0.0, 0.3333, 0.3606], ["Si", 0.9976, 0.4981, 0.0007], ["Si", 0.1655, 0.8381, 0.9999], ["Si", 0.9978, 0.0022, 0.0002], ["Si", 0.1673, 0.3364, 0.001], ["Si", 0.3313, 0.6701, 0.9992], ["Si", 0.3322, 0.1684, 0.0011], ["Si", 0.5033, 0.5009, 0.0004], ["Si", 0.666, 0.8326, 0.9999], ["Si", 0.5, 0.0019, 0.998], ["Si", 0.6655, 0.332, 0.0002], ["Si", 0.8347, 0.6669, 0.9997], ["Si", 0.8316, 0.1649, 0.0004], ["C", 0.1644, 0.6688, 0.0138], ["C", 0.3341, 0.0016, 0.0139], ["C", 0.1652, 0.1684, 0.0147], ["C", 0.3348, 0.504, 0.014], ["C", 0.4988, 0.8347, 0.0132], ["C", 0.4995, 0.333, 0.015], ["C", 0.6684, 0.6675, 0.0142], ["C", 0.8321, 0.9996, 0.0148], ["C", 0.6652, 0.1652, 0.0145], ["C", 0.8325, 0.4997, 0.0145], ["C", 0.9995, 0.836, 0.0142], ["C", 0.9995, 0.3329, 0.0145], ["Si", 0.1662, 0.6672, 0.0578], ["Si", 0.3339, 0.0003, 0.0578], ["Si", 0.1661, 0.1669, 0.0583], ["Si", 0.3338, 0.5011, 0.0579], ["Si", 0.4997, 0.8337, 0.0575], ["Si", 0.5, 0.333, 0.0582], ["Si", 0.6671, 0.6667, 0.0579], ["Si", 0.833, 0.9997, 0.0581], ["Si", 0.6659, 0.1657, 0.0579], ["Si", 0.833, 0.4998, 0.058], ["Si", 0.9998, 0.8337, 0.0579], ["Si", 0.9997, 0.333, 0.0582], ["C", 0.1667, 0.5, 0.0725], ["C", 0.3333, 0.8333, 0.0725], ["C", 0.1667, 1.0, 0.0725], ["C", 0.3333, 0.3333, 0.0725], ["C", 0.5, 0.6667, 0.0725], ["C", 0.5, 0.1667, 0.0725], ["C", 0.6667, 0.5, 0.0725], ["C", 0.8333, 0.8333, 0.0725], ["C", 0.6667, 1.0, 0.0725], ["C", 0.8333, 0.3333, 0.0725], ["C", 0.0, 0.6667, 0.0725], ["C", 0.0, 0.1667, 0.0725], ["Si", 0.1667, 0.5, 0.1162], ["Si", 0.3333, 0.8333, 0.1162], ["Si", 0.1667, 1.0, 0.1162], ["Si", 0.3333, 0.3333, 0.1162], ["Si", 0.5, 0.6667, 0.1162], ["Si", 0.5, 0.1667, 0.1162], ["Si", 0.6667, 0.5, 0.1162], ["Si", 0.8333, 0.8333, 0.1162], ["Si", 0.6667, 1.0, 0.1162], ["Si", 0.8333, 0.3333, 0.1162], ["Si", 0.0, 0.6667, 0.1162], ["Si", 0.0, 0.1667, 0.1162], ["C", 0.1667, 0.6667, 0.1307], ["C", 0.3333, 0.0, 0.1307], ["C", 0.1667, 0.1667, 0.1307], ["C", 0.3333, 0.5, 0.1307], ["C", 0.5, 0.8333, 0.1307], ["C", 0.5, 0.3333, 0.1307], ["C", 0.6667, 0.6667, 0.1307], ["C", 0.8333, 0.0, 0.1307], ["C", 0.6667, 0.1667, 0.1307], ["C", 0.8333, 0.5, 0.1307], ["C", 0.0, 0.8333, 0.1307], ["C", 0.0, 0.3333, 0.1307], ["Si", 0.1667, 0.6667, 0.1743], ["Si", 0.3333, 0.0, 0.1743], ["Si", 0.1667, 0.1667, 0.1743], ["Si", 0.3333, 0.5, 0.1743], ["Si", 0.5, 0.8333, 0.1743], ["Si", 0.5, 0.3333, 0.1743], ["Si", 0.6667, 0.6667, 0.1743], ["Si", 0.8333, 0.0, 0.1743], ["Si", 0.6667, 0.1667, 0.1743], ["Si", 0.8333, 0.5, 0.1743], ["Si", 0.0, 0.8333, 0.1743], ["Si", 0.0, 0.3333, 0.1743], ["C", 1.0, 0.5, 0.1887], ["C", 0.1667, 0.8333, 0.1887], ["C", 0.0, 0.0, 0.1887], ["C", 0.1667, 0.3333, 0.1887], ["C", 0.3333, 0.6667, 0.1887], ["C", 0.3333, 0.1667, 0.1887], ["C", 0.5, 0.5, 0.1887], ["C", 0.6667, 0.8333, 0.1887], ["C", 0.5, 1.0, 0.1887], ["C", 0.6667, 0.3333, 0.1887], ["C", 0.8333, 0.6667, 0.1887], ["C", 0.8333, 0.1667, 0.1887], ["Si", 1.0, 0.5, 0.2324], ["Si", 0.1667, 0.8333, 0.2324], ["Si", 0.0, 0.0, 0.2324], ["Si", 0.1667, 0.3333, 0.2324], ["Si", 0.3333, 0.6667, 0.2324], ["Si", 0.3333, 0.1667, 0.2324], ["Si", 0.5, 0.5, 0.2324], ["Si", 0.6667, 0.8333, 0.2324], ["Si", 0.5, 1.0, 0.2324], ["Si", 0.6667, 0.3333, 0.2324], ["Si", 0.8333, 0.6667, 0.2324], ["Si", 0.8333, 0.1667, 0.2324], ["C", 0.1667, 0.6667, 0.2469], ["C", 0.3333, 0.0, 0.2469], ["C", 0.1667, 0.1667, 0.2469], ["C", 0.3333, 0.5, 0.2469], ["C", 0.5, 0.8333, 0.2469], ["C", 0.5, 0.3333, 0.2469], ["C", 0.6667, 0.6667, 0.2469], ["C", 0.8333, 0.0, 0.2469], ["C", 0.6667, 0.1667, 0.2469], ["C", 0.8333, 0.5, 0.2469], ["C", 0.0, 0.8333, 0.2469], ["C", 0.0, 0.3333, 0.2469], ["H", 0.1667, 0.6667, 0.2716], ["H", 0.3333, 0.0, 0.2716], ["H", 0.1667, 0.1667, 0.2716], ["H", 0.3333, 0.5, 0.2716], ["H", 0.5, 0.8333, 0.2716], ["H", 0.5, 0.3333, 0.2716], ["H", 0.6667, 0.6667, 0.2716], ["H", 0.8333, 0.0, 0.2716], ["H", 0.6667, 0.1667, 0.2716], ["H", 0.8333, 0.5, 0.2716], ["H", 0.0, 0.8333, 0.2716], ["H", 0.0, 0.3333, 0.2716], ["O", 0.3721, 0.469, 0.7848], ["O", 0.2611, 0.228, 0.9105], ["Hf", 0.9738, 0.0638, 0.8022], ["O", 0.5078, 0.4923, 0.9631], ["Hf", 0.2649, 0.3691, 0.8773], ["O", 0.4812, 0.7726, 0.7911], ["O", 0.3152, 0.6757, 0.9609], ["O", 0.3605, 0.5188, 0.9152], ["O", 0.6627, 0.5042, 0.721], ["O", 0.8282, 0.4292, 0.7695], ["O", 0.9591, 0.7458, 0.8393], ["O", 0.9063, 0.8674, 0.7836], ["Hf", 0.3436, 0.9821, 0.6987], ["O", 0.3568, 0.1681, 0.6718], ["O", 0.8493, 0.6656, 0.9622], ["Hf", 0.6123, 0.345, 0.767], ["O", 0.6441, 0.2608, 0.7232], ["Hf", 0.8502, 0.8101, 0.8643], ["O", 0.4125, 0.2544, 0.743], ["Ga", 0.4879, 0.6928, 0.8907], ["O", 0.9645, 0.6411, 0.7222], ["O", 0.6719, 0.8349, 0.9625], ["O", 0.3181, 0.1733, 0.963], ["O", 0.9982, 0.0066, 0.9617], ["O", 0.7453, 0.0629, 0.9087], ["O", 0.0704, 0.5937, 0.7975], ["O", 0.1838, 0.1149, 0.7877], ["O", 0.5752, 0.9591, 0.8499], ["O", 0.2709, 0.2729, 0.8393], ["Ga", 0.6189, 0.0852, 0.7378], ["O", 0.8428, 0.1607, 0.6702], ["O", 0.5752, 0.7022, 0.7425], ["O", 0.435, 0.9384, 0.7321], ["O", 0.497, 0.0039, 0.9591], ["O", 0.2833, 0.959, 0.9078], ["Ga", 0.351, 0.3561, 0.9438], ["O", 0.9971, 0.9872, 0.6702], ["O", 0.4945, 0.9982, 0.6691], ["O", 0.9496, 0.007, 0.8447], ["Hf", 0.1745, 0.4665, 0.6984], ["Hf", 0.2422, 0.2831, 0.7565], ["O", 0.1543, 0.3211, 0.6685], ["Hf", 0.4795, 0.3478, 0.7001], ["Hf", 0.6984, 0.7733, 0.7843], ["O", 0.9987, 0.4882, 0.9625], ["Hf", 0.6614, 0.6889, 0.7016], ["O", 0.0497, 0.2764, 0.7851], ["O", 0.8195, 0.6124, 0.8921], ["O", 0.7915, 0.4367, 0.8356], ["O", 0.6842, 0.7826, 0.8969], ["Hf", 0.4411, 0.9943, 0.8745], ["O", 0.1258, 0.6572, 0.9168], ["Ga", 0.3952, 0.629, 0.7619], ["O", 0.6674, 0.322, 0.963], ["O", 0.6666, 0.8274, 0.6702], ["O", 0.2182, 0.5543, 0.7445], ["O", 0.5324, 0.4235, 0.8666], ["O", 0.0789, 0.1944, 0.7271], ["O", 0.6664, 0.3582, 0.6696], ["O", 0.1717, 0.8367, 0.67], ["O", 0.096, 0.3726, 0.894], ["O", 0.6728, 0.7107, 0.8311], ["Hf", 0.1581, 0.4938, 0.9313], ["O", 0.597, 0.1426, 0.7792], ["O", 0.5732, 0.1874, 0.8924], ["Hf", 0.9191, 0.5885, 0.9292], ["O", 0.1798, 0.3507, 0.9623], ["O", 0.974, 0.9265, 0.9052], ["O", 0.5168, 0.5147, 0.6697], ["O", 0.1724, 0.8578, 0.9613], ["O", 0.8295, 0.6687, 0.6708], ["Hf", 0.0225, 0.436, 0.768], ["O", 0.3968, 0.5684, 0.8563], ["Hf", 0.6881, 0.1841, 0.9332], ["Hf", 0.1622, 0.0229, 0.9303], ["O", 0.3054, 0.6352, 0.6716], ["O", 0.9697, 0.3814, 0.7219], ["O", 0.7591, 0.0443, 0.7334], ["O", 0.4194, 0.8172, 0.9009], ["Hf", 0.895, 0.601, 0.8068], ["O", 0.8255, 0.155, 0.9627], ["O", 0.3414, 0.4231, 0.7169], ["O", 0.847, 0.8519, 0.7182], ["O", 0.995, 0.4913, 0.6698], ["Hf", 0.903, 0.0696, 0.7031], ["O", 0.3702, 0.0214, 0.8334], ["O", 0.8232, 0.3853, 0.9124], ["O", 0.1779, 0.966, 0.7225], ["Ga", 0.3115, 0.8279, 0.9356], ["Hf", 0.0084, 0.8213, 0.7016], ["Hf", 0.8074, 0.9444, 0.9296], ["O", 0.6808, 0.5606, 0.7879], ["Hf", 0.5015, 0.4931, 0.8251], ["O", 0.7508, 0.9862, 0.7976], ["Hf", 0.5585, 0.9722, 0.8062], ["Hf", 0.835, 0.4493, 0.7037], ["O", 0.4927, 0.3064, 0.806], ["Hf", 0.7032, 0.4052, 0.8756], ["Ga", 0.3186, 0.1495, 0.8183]]}, "definitions": "The barrier for holes is the channel's valence edge less the insulator's, and that for electrons is the insulator's conduction edge less the channel's. By our own rule, the glass's valence edge passes over one filled level for every 20 anions, which in oxides usually puts it 0.2 to 0.7 eV under the highest, and with nitrogen can put it further. Its conduction edge passes over up to as many empty levels that are spread over fewer than ten atoms.", "run_times": ["r²SCAN and HSE06 on the channel's crystal (8 atoms): 8 s on 16 vCPUs (Intel Xeon).", "melt, quench and vibrations of the glass with PET-MAD, 6 runs (116 atoms): 2,748 to 3,529 s each on 4 vCPUs (AMD EPYC).", "r²SCAN relaxation of the glass in the DFT code, 6 runs (116 atoms): 183 to 1,103 s each on 16 vCPUs (AMD EPYC).", "levels of the glass in the DFT code, once with HSE06 and twice with dielectric-dependent PBE0, 6 runs (116 atoms): 951 to 1,694 s each on 16 vCPUs (AMD EPYC).", "melt and quench of the insulator on the channel with PET-MAD, 10 runs (267 atoms): 1,238 to 2,472 s each on 16 vCPUs (AMD EPYC).", "r²SCAN relaxation of the stack in the DFT code, 10 runs (363 atoms): 192 to 507 s each on 16 vCPUs (AMD EPYC)."]}